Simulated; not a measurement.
{"formula": "Zn2WO4", "space_group": "C2/c", "property": "lattice thermal conductivity", "of": {"temperature_K": 600}, "method": {"name": "the phonons' Boltzmann equation with three-phonon, four-phonon and isotope scattering, and wave-like tunnelling between branches, on forces from r²SCAN+U", "program": "The DFT code, phono3py 4.13 and FourPhonon 1.3, with our own scripts for the force constants", "known_error": "In our tests near 300 K, some in PBEsol, crystals that were too anharmonic for this method or had imaginary modes came out at 0.3 to 4 times the measured value."}, "notes": ["The crystal is taken as perfectly ordered, and any mixing of its elements on one kind of site, as in a solid solution, would usually lower the conductivity, and greatly if their masses differ widely.", "Wavevectors q are in the reciprocal axes of the conventional cell. After ≡ comes the shortest equivalent one.", "The values leave out spin–orbit coupling.", "The remaining notes are on the crystal's structure and ground state.", "In our tests on oxides, the gap in r²SCAN with a U missed measured ones by 0.5 eV on average, and was about as often too wide as too narrow."], "caution": "Some of these results are doubtful; see the notes after them.", "structure": {"cell": {"a": 7.931, "b": 10.896, "c": 4.792, "beta": 115.26}, "sites": [["Zn", "8f", 0.1431, 0.1197, 0.4663], ["W", "4e", 0, 0.6028, 0.25], ["O", "8f", 0.1516, 0.4501, 0.1587], ["O", "8f", 0.1515, 0.2948, 0.6766]], "relaxed_in": "r²SCAN+U (U = 3 eV on W)", "starting_structure": "a calculated one from the Open Quantum Materials Database"}, "values": {"conductivity_W_per_m_K": null}, "ground_state": {"method": "r²SCAN+U", "program": "dft", "energy_above_hull_meV_per_atom": 133, "magnetic_order": "none"}, "notes_on_the_results": {"notes": ["The conductivity isn't settled, since at 600 K the calculated widths of its phonons are on average 17.1% of their frequencies, counting none as over 100%, and we trust this perturbation theory only up to 8%. Without four-phonon scattering, whose calculated rates are unsure once they are so high, the mean width would be 10.6%. The fitted force constants give no imaginary phonon.", "The solution itself came to 1.07 W/(m K), as a mean over directions. That and the figures below may be far off, and count as no values. In our tests, crystals that were too anharmonic mostly came out at 0.4 to 0.9 times their measured conductivities, but CuI at 4 times. The force constants were fitted to the forces in 100 randomly displaced supercells, with Born charges found by perturbation theory with r²SCAN+U.", "By direction, the solution came to 1.16 W/(m K) along a, 0.71 along b and 1.38 along c, and its principal values are 0.71, 1.14 and 1.38. The lowest lies along b.", "The heat capacity is 2.88 MJ/(m³ K). In displacements as large as classical thermal motion's, the cubic forces are 21% of the harmonic ones. The strongest bonds set that figure, which says little of a loosely held atom. Over all the modes, most of which carry little heat, the phonons' widths are on average 17.1% of their frequencies, and would be 10.6% without four-phonon scattering. Four-phonon collisions make 29% of the scattering of those that carry the heat.", "Half of the heat is carried by phonons below 50 cm⁻¹, and nine tenths below 683, in a spectrum that reaches 882 and whose widest gap runs from 503 to 602. Half is carried by free paths of over 3.4 nm, in modes that hold 0.71% of the heat capacity. Half is carried by phonons that are faster than 2.5 km/s, and half by those that live longer than 1.3 ps. These medians follow whichever modes still carry the heat, so more scattering can raise them.", "By frequency, in steps of 100 cm⁻¹ from zero, the shares of the heat are 64, 6, 9, 4, 2, 0, 5 and 7%, with 2% above 800. By branch, counted from the lowest at each wavevector, the first 6 carry 14, 30, 16, 1, 1 and 0%, and the other 36 together 38%.", "These are the 8 modes with the largest shares of the heat on this mesh of 450 wavevectors, each with its number of equivalent wavevectors, its frequency, speed and lifetime, and their joint share: branch 2 at q = (1/5, 0, −1/9), ×2, 25 cm⁻¹, 2.5 km/s, 19 ps, 4.2%; branch 3 at q = (0, 0, 1/9), ×2, 49 cm⁻¹, 5.5 km/s, 4.2 ps, 4.1%; branch 2 at q = (1/5, 1/5, −1/9), ×4, 29 cm⁻¹, 2.5 km/s, 11 ps, 3.9%; branch 2 at q = (0, 0, 1/9), ×2, 25 cm⁻¹, 2.9 km/s, 13 ps, 3.6%; branch 3 at q = (1/5, 0, 0), ×2, 49 cm⁻¹, 5.3 km/s, 3.4 ps, 3.3%; branch 2 at q = (0, 1/5, 0), ×2, 17 cm⁻¹, 2.7 km/s, 15 ps, 2.5%; branch 2 at q = (1/5, 0, 0), ×2, 25 cm⁻¹, 2.9 km/s, 8.2 ps, 2.3%; branch 3 at q = (1/5, 1/5, 0), ×4, 54 cm⁻¹, 4.8 km/s, 1.7 ps, 2.1%. The modes nearest Γ also stand for the longer waves that the mesh misses, so their shares, and those of the lowest frequencies, depend on the mesh. The four-phonon rates are sampled at random, so the lifetime and share of a mode that is scattered mostly that way can be far off.", "It would be 36% higher without four-phonon scattering, the same with one isotope of each element, and the same by relaxation times. Tunnelling between modes gives 46% of it, or 0.49 W/(m K), which is left out of the shares of the heat above. Our own correction for the longest sound waves, which phono3py's mesh samples poorly, gives 9% of the conductivity. In grains of 100 nm, whose walls scatter every phonon, it is 1.01 W/(m K), or 94% as much. That includes 0.49 W/(m K) of tunnelling, which was calculated again with the walls' scattering added to the modes' widths. Of the heat in those grains, tunnelling aside, half is carried below 54 cm⁻¹ and nine tenths below 709, and the lowest three branches carry 55%. With tunnelling, the conductivity within such a grain is 1.08 W/(m K) along a, 0.68 along b and 1.30 along c. Tunnelling isn't calculated again for the mean values without four-phonon scattering and with one isotope of each element, but is held at 0.49 W/(m K).", "By the fitted force constants, the lowest optical mode at Γ is 71 cm⁻¹, moving the atoms mostly along b, with 94% of its kinetic energy on Zn; and the lowest mode of the waves that double the cell, at the zone-boundary point q = (1, 0, 0) ≡ (0, 1, 0), is 41 cm⁻¹, with 82% of its kinetic energy on Zn and 13% on W. A mode can be low because its atoms are heavy, so these shares needn't show which atom is held most loosely.", "At 600 K its phonons are strongly damped. Heat then also shifts their frequencies, which is left out, and can change the value by a third or more.", "A separate calculation of its harmonic spectrum, by frozen waves, found no imaginary mode at its own wavevectors.", "The remaining notes are on the crystal's structure and ground state.", "The lowest calculated mixture of competing phases rests on the fitted energy of W, with which that metal's compounds are usually off by 0.1 eV for each of its atoms, and seldom by over 0.3. Alloys and other metal-rich compounds of W are left out in r²SCAN+U, and one of them might lower the mixture."]}, "run_times": {"this_property": ["Drawing of randomly displaced supercells: 3 s on 4 vCPUs (AMD EPYC).", "r²SCAN+U single point, 59 runs: from 19 s (42 atoms, 12 k-points) to 2.4 min (70 atoms, 12 k-points) on 4 vCPUs, summing to 52 min.", "r²SCAN+U single point, 45 runs: from 7 s (42 atoms, 12 k-points) to 41 s (70 atoms, 12 k-points) on 16 vCPUs, summing to 13 min.", "r²SCAN+U DFPT permittivity and Born charges with their ground state (14 atoms, 80 k-points, 640-point k-mesh for the field's response in a reduced basis): 5.5 min on 16 vCPUs (AMD EPYC).", "phono3py and FourPhonon, phonon Boltzmann transport with three-phonon scattering and randomly sampled four-phonon processes, after a fit of force constants to given forces (14 atoms, 450 three-phonon q-points): 5.2 min on 16 vCPUs (AMD EPYC).", "Together these used 9.7 vCPU-hours."]}}